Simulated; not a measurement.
{"formula": "BaCo2P4", "space_group": "I4/mmm", "property": "relaxed structure and formation energy", "method": {"name": "r²SCAN", "program": "dft", "known_error": "On magnetic metals in our tests, it missed measured formation enthalpies by 0.08 eV per atom and volumes by 2% on average. Its competing phases and elements may have used any of our builds. Put on one zero, their energies agreed within 0.13 meV per atom in nine of ten, but about one magnetic run in fifty ended in another state."}, "notes": ["A learned potential took the relaxation's first steps, and DFT finished it. No distortion of lower symmetry was looked for, except any that an order of spins or orbitals brings, so the crystal may be unstable against one.", "The hull is built from a list of measured and predicted phases of these elements, in the same method. Most of those were relaxed by a learned potential and then loosely by DFT, which in a few left the potential's cell as it was.", "In our tests the cohesive energies of 22 transition metals missed by 0.4 eV per atom on average, and a compound carries its elements' errors in proportion.", "The states at the Fermi level are averaged over about 0.1 eV.", "The formation energy is relative to bcc Ba, ferromagnetic fcc Co (lower in r²SCAN than its usual form) and black P (measured enthalpies usually start from red P or else from white P, which lies higher).", "Our list of phases has no other structure of this formula, so none was compared.", "r²SCAN puts the magnetic metals Cr, Fe and Co too low in energy beside many of their compounds, so one that has been made can seem unstable, most of all where that element is among its competing phases. In our tests, the formation energies of CoSb, Co₂P, Zr₂Co, HfCo₂, FeGe, FeSi and Cr₃Si lay about 0.1 to 0.2 eV per atom above measured ones, but those of Pt's alloys with Cr or Fe (CrPt₃, FePt, FePt₃ and Fe₃Pt) lay about as far below.", "r²SCAN can give a metal moments that are too large, or that the real one lacks, and can choose the wrong order."], "caution": "Some of these results are doubtful; see the notes after them.", "values": {"formation_energy_eV_per_atom": -0.68, "energy_above_hull_meV_per_atom": 69, "cohesive_energy_eV_per_atom": 4.26, "band_gap_eV": 0.0, "states_at_fermi_level_per_eV_per_atom": 0.47, "unenhanced_sommerfeld_coefficient_mJ_per_K2_per_mol_of_atoms": 1.1, "density_g_per_cm3": 5.22, "volume_Å3_per_atom": 17.23, "magnetic_order": "antiferromagnetic", "kind_of_order_is_decided_in_this_method": false, "net_moment_μB_per_formula_unit": 0.0, "dimensions_of_bonding": 3, "is_polar": false, "nearest_neighbours_Å": {"Co–P": 2.17, "Ba–P": 3.22}, "neighbours": {"Ba": "16 P (8 at 3.22 and 8 at 3.69 Å) and 8 Co at 3.57 Å", "Co": "4 P at 2.17 Å and 2 Co at 2.78 Å [CoP₄ tetrahedron, angles 100 to 114°]", "P": "2 Co at 2.17 Å, 2 P at 2.29 Å and 4 Ba (2 at 3.22 and 2 at 3.69 Å)"}, "lowest_mixture_of_other_formulas": [{"formula": "BaCo2P2", "space_group": "I4/mmm", "share_of_atoms": 0.446, "formation_energy_eV_per_atom": -0.859, "structure_is_by_analogy": true}, {"formula": "CoP3", "space_group": "Im-3", "share_of_atoms": 0.429, "formation_energy_eV_per_atom": -0.511, "structure_is_from": "the Materials Project"}, {"formula": "Ba3P4", "space_group": "Fdd2", "share_of_atoms": 0.125, "formation_energy_eV_per_atom": -1.173, "structure_is_from": "the Materials Project"}], "energy_above_that_mixture_meV_per_atom": 69}, "structure": {"cell": {"a": 6.584, "c": 5.563}, "sites": [["Ba", "2a", 0, 0, 0], ["Co", "4d", 0, 0.5, 0.25], ["P", "8j", 0.2536, 0.5, 0]], "relaxed_in": "r²SCAN", "before_relaxation": {"source": "a calculated one from the Alexandria database", "space_group": "I4/mmm", "cell": {"a": 6.62, "c": 5.594}, "sites": [["Ba", "2a", 0, 0, 0], ["Co", "4d", 0, 0.5, 0.25], ["P", "8j", 0.2548, 0.5, 0]]}}, "notes_on_the_results": {"notes": ["Through its 16 P, Ba shares faces with 10 Ba and 8 Co, edges with 4 Ba, and corners with 8 Co. Through its 4 P, Co shares faces with 4 Ba, edges with 2 Co, and corners with 4 Ba.", "The relaxed crystal is itself among the listed phases, one built by analogy with a form of BaNi₂P₄.", "The magnetic order is undecided, since the lowest states are too close to rank with confidence."]}, "run_times": {"relaxation_and_ground_state": ["The learned potential PET-OMat, first guess at the structure, which DFT may not use (7 atoms): 7 s on 4 vCPUs (AMD EPYC).", "r²SCAN single point, 10 runs: from 5 s (7 atoms, 72 k-points, spin-polarised) to 50 s (7 atoms, 768 k-points, spin-polarised) on 4 vCPUs, summing to 4.5 min.", "r²SCAN single point, 7 runs (spin-polarised): from 6 s (14 atoms, 128 k-points, light settings) to 46 s (28 atoms, 192 k-points) on 16 vCPUs, summing to 2.1 min.", "r²SCAN relaxation, 2 runs (spin-polarised): 9 s (7 atoms, 7×7×7 k-mesh, 5 steps) and 18 s (14 atoms, 384 k-points, 4 steps) on 16 vCPUs.", "r²SCAN single point (7 atoms, 256 k-points, spin-polarised, light settings): 1.9 min on 4 vCPUs (Intel Xeon).", "r²SCAN single point with band energies (14 atoms, 384 k-points, bands at 154 k-points, spin-polarised): 38 s on 16 vCPUs (Intel Xeon).", "Together these used 77 vCPU-minutes."]}}